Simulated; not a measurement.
{"material": "amorphous SiO₂/largely crystalline HfO₂ with an oxide layer of 75% Gd and 25% Mg", "family": "dipole layers between amorphous silica and largely crystalline hafnia", "design": {"dopant": "Gd", "codopant": "Mg", "share": 25}, "added_cations_1e14_per_cm2": {"Gd": 5.44, "Mg": 1.81}, "method": "Learned potentials made this structure. NEP89 quenched the two films, and PET-MAD relaxed them, and then, with every mass set to 25 u, melted the middle of the stack at 5000 K, held it at 3200 K for 4.5 ps, cooled it to 1400 K in 9 ps and then to 100 K, and relaxed it. r²SCAN in VASP at 420 eV (PAW, Γ point, dipole correction) then relaxed it for up to 12 steps, towards 0.12 eV/Å. Atoms tagged 0 stayed where the potentials put them, and those tagged 2 moved as one body. A threshold shift is the vacuum step of a blank, which is the same stack with a layer of HfO₂, less this stack's. The learned potential is poor for open 4f shells, so it melted Y in place of Gd, and only the DFT relaxation tells the two apart. There Gd is trivalent, with its 4f electrons held in the core, so their levels are left out of the gap. Our DFT code has no PAW file of Eu, Gd or Yb with 4f in the core, so VASP calculated these cells. The undoped ones are our DFT code's.", "check_against_measurements": "This method missed its check: for six elements, differences between mean shifts were 0.32 V off, where 0.25 was allowed and predicting no change gives 0.44. That supports a large change's direction, and not its size. The other quantities are unchecked. Measured with Gd alone, in other stacks: about −0.35 V from a cap of unknown dose, though +0.11 V without the gate's silicon overlayer (Caraveo-Frescas et al., Applied Physics Letters, 2012).", "limits": "There is no silicon channel, gate metal or fixed charge, and the layer was put at the interface by hand. The potentials have no explicit long-range electrostatics. PET-MAD's energies favour large dipoles more than r²SCAN's do, so it probably exaggerates differences between layers. The slab's free faces can set its gap. The melt's height is fixed by an assumed volume for each oxide, which the added thickness mostly repeats.", "note": "This is one small glass. Its step scatters from glass to glass by 0.6 to 1.2 V, depending on the layer, so only the mean of many is a prediction. A state's shares are of its weight inside VASP's PAW spheres, and another division would give other shares.", "zero_of_the_shifts": "The blank only adds HfO₂ to HfO₂, which should shift nothing, yet its vacuum step lies 0.26 ± 0.05 V from that of the stack with no layer, for an unknown cause. So the zero of these shifts is unsure by about that much, and those from the blank were mostly more negative than the measured ones.", "threshold_shift_of_all_cells_V": {"mean": -0.456, "standard_error": 0.075, "cells": 126, "mean_from_the_stack_with_no_layer": -0.186}, "r2SCAN": {"vacuum_step_hafnia_less_silica_eV": -1.009, "slab_gap_eV": 4.093, "highest_filled_state_shares": {"O": 0.96, "Si": 0.01, "Hf": 0.01, "Gd": 0.01, "Mg": 0.0}, "lowest_empty_state_shares": {"O": 0.17, "Si": 0.0, "Hf": 0.67, "Gd": 0.16, "Mg": 0.0}, "threshold_shift_V": -0.093, "largest_force_left_eV_per_angstrom": 0.068, "dopants": {"Gd": {"effective_coordination_number": 5.05, "oxygen_bond_angstrom": 2.292, "share_of_its_oxygens_on_Si": 0.39, "share_of_its_oxygens_on_Hf": 0.71}, "Mg": {"effective_coordination_number": 4.26, "oxygen_bond_angstrom": 2.007, "share_of_its_oxygens_on_Si": 0.56, "share_of_its_oxygens_on_Hf": 0.56}}, "Si_O_Si_bridges": 41, "oxygens_on_one_Si": 14, "O_O_bonds": 0}, "structure_from_the_learned_potentials": {"cell_angstrom": [10.5, 10.5, 29.0], "elements": "O Si O Si O O Si Si O Si O Si O O O O Si O O O O Si Si O O O Si O O O O O Si O O O O Si O O O O Si O O Si Si Si O O O Si O O Si O O O O O O Si Si O O O O O Si Si Si Si O O O O O Hf O Hf O Hf O O O O Hf O O O Hf O O O Hf Hf O O O O O Hf O O O Hf O O O O O Hf Hf Hf Hf Hf Hf O O Hf O O O O Hf Hf O Hf O O Hf O Hf O O O O Hf Hf Hf O O O O O Gd Mg O O Gd Gd O Gd O O Gd Gd O Mg O O O O", "tags": "1100011110000011101010000110011010101000100101000000110010011111111111001212111211112212122112111112212212221221121221222122121222221111221212111111111111111111111", "positions_angstrom": [[0.14, 2.478, 15.149], [8.018, 2.981, 12.957], [5.775, 4.204, 5.62], [0.482, 7.724, 6.263], [7.397, 4.171, 7.63], [0.859, 5.983, 12.359], [5.109, 0.65, 13.306], [2.354, 9.956, 12.558], [6.972, 4.222, 12.707], [7.151, 4.893, 6.183], [1.87, 5.605, 8.498], [2.647, 4.184, 8.509], [4.549, 8.046, 6.521], [10.038, 4.964, 7.494], [6.795, 2.466, 9.685], [5.988, 6.121, 11.19], [5.838, 7.147, 9.96], [0.224, 9.252, 5.719], [7.353, 7.79, 9.914], [6.677, 8.81, 7.634], [3.831, 0.46, 9.328], [1.114, 0.074, 6.171], [10.056, 5.0, 5.863], [2.691, 8.866, 8.424], [0.391, 0.531, 7.539], [8.671, 6.15, 11.95], [1.654, 5.252, 13.575], [0.072, 7.45, 7.838], [1.223, 1.496, 5.39], [10.218, 5.81, 9.982], [5.858, 9.774, 13.653], [8.544, 4.627, 5.359], [3.553, 9.432, 9.71], [0.797, 4.043, 5.383], [2.63, 3.417, 9.911], [3.434, 2.932, 5.674], [7.144, 10.364, 10.031], [5.918, 7.465, 7.152], [4.088, 4.281, 7.773], [10.306, 6.548, 5.381], [2.811, 8.652, 13.366], [8.363, 1.619, 7.724], [0.286, 5.98, 8.519], [0.474, 5.162, 14.791], [2.669, 10.062, 6.225], [7.149, 5.831, 12.342], [9.507, 0.617, 8.347], [7.537, 9.067, 8.979], [5.611, 6.534, 8.444], [2.092, 7.518, 6.211], [8.942, 9.605, 8.452], [4.738, 3.371, 6.577], [5.682, 1.229, 11.878], [10.146, 0.925, 9.836], [7.131, 2.637, 8.114], [1.788, 3.089, 7.636], [6.85, 6.737, 13.668], [5.706, 2.26, 7.347], [6.842, 6.506, 6.215], [3.436, 8.319, 16.05], [4.721, 8.351, 10.137], [6.904, 1.293, 10.808], [2.609, 7.784, 14.72], [3.466, 0.6, 12.994], [2.206, 3.778, 13.394], [2.469, 9.654, 10.946], [5.077, 1.589, 14.652], [2.79, 6.235, 14.265], [9.931, 3.88, 14.81], [10.156, 6.611, 11.414], [1.808, 2.898, 5.999], [3.081, 8.616, 6.859], [0.23, 7.888, 17.599], [1.876, 8.978, 23.637], [8.825, 0.256, 19.928], [5.376, 8.976, 23.633], [6.967, 9.157, 18.54], [0.166, 6.725, 19.374], [9.426, 3.729, 13.257], [3.627, 2.579, 23.199], [8.64, 7.452, 15.746], [5.205, 9.116, 17.387], [8.162, 1.828, 17.636], [5.76, 0.67, 17.426], [3.629, 4.048, 21.808], [7.129, 4.047, 21.817], [6.749, 1.817, 16.037], [1.885, 6.535, 23.582], [8.975, 5.273, 19.967], [0.126, 4.051, 21.821], [7.126, 2.574, 23.204], [6.525, 2.893, 19.315], [3.654, 2.892, 18.916], [8.876, 6.534, 23.589], [7.017, 7.043, 19.524], [0.09, 1.036, 19.402], [1.943, 7.86, 19.377], [8.139, 1.871, 11.754], [1.84, 5.3, 19.982], [1.88, 3.727, 23.629], [7.131, 1.322, 21.618], [7.039, 0.961, 19.208], [3.635, 6.576, 21.623], [0.119, 1.325, 21.623], [7.78, 2.119, 14.314], [5.379, 5.166, 22.105], [0.124, 9.297, 21.823], [7.13, 6.575, 21.626], [8.069, 10.257, 15.733], [3.625, 9.296, 21.817], [8.875, 3.726, 23.637], [1.93, 4.089, 18.128], [5.301, 4.156, 18.417], [3.628, 7.828, 23.21], [3.469, 6.673, 19.562], [0.126, 7.83, 23.217], [8.877, 5.167, 22.113], [1.852, 0.329, 19.999], [5.378, 1.283, 23.569], [7.127, 7.827, 23.213], [3.626, 1.322, 21.617], [7.021, 5.69, 18.01], [7.129, 9.294, 21.819], [5.378, 6.532, 23.583], [1.701, 9.287, 16.971], [0.125, 2.579, 23.207], [5.033, 7.774, 18.908], [5.378, 10.41, 22.1], [0.129, 6.577, 21.631], [8.875, 8.978, 23.641], [1.875, 10.414, 22.106], [5.374, 3.724, 23.63], [7.455, 8.792, 14.381], [6.151, 8.06, 16.027], [6.073, 3.663, 16.559], [3.362, 10.128, 17.918], [1.875, 1.287, 23.574], [8.875, 10.414, 22.107], [3.643, 0.981, 19.409], [1.88, 5.167, 22.107], [2.48, 3.307, 16.499], [8.873, 1.284, 23.58], [8.886, 7.752, 19.408], [5.389, 5.467, 20.017], [8.836, 9.633, 13.243], [7.001, 5.93, 15.776], [9.887, 9.957, 11.541], [5.322, 0.157, 20.01], [0.122, 10.469, 17.74], [8.844, 3.993, 18.206], [2.537, 2.144, 14.786], [1.102, 8.02, 15.279], [8.864, 9.033, 17.496], [0.324, 2.866, 18.787], [1.587, 0.162, 15.524], [1.923, 1.465, 9.6], [10.032, 0.427, 14.641], [10.308, 8.157, 11.187], [10.433, 6.617, 16.076], [0.268, 5.335, 17.777], [0.903, 0.154, 12.732], [3.6, 5.387, 17.997], [8.801, 4.423, 15.878]]}, "structure_after_r2SCAN": {"cell_angstrom": [10.5, 10.5, 29.0], "elements": "O Si O Si O O Si Si O Si O Si O O O O Si O O O O Si Si O O O Si O O O O O Si O O O O Si O O O O Si O O Si Si Si O O O Si O O Si O O O O O O Si Si O O O O O Si Si Si Si O O O O O Hf O Hf O Hf O O O O Hf O O O Hf O O O Hf Hf O O O O O Hf O O O Hf O O O O O Hf Hf Hf Hf Hf Hf O O Hf O O O O Hf Hf O Hf O O Hf O Hf O O O O Hf Hf Hf O O O O O Gd Mg O O Gd Gd O Gd O O Gd Gd O Mg O O O O", "tags": "1100011110000011101010000110011010101000100101000000110010011111111111001212111211112212122112111112212212221221121221222122121222221111221212111111111111111111111", "positions_angstrom": [[-0.103, 2.429, 15.135], [7.886, 2.918, 12.892], [5.775, 4.204, 5.62], [0.482, 7.724, 6.263], [7.397, 4.171, 7.63], [0.739, 5.943, 12.292], [4.898, 0.564, 13.11], [2.132, 9.843, 12.486], [6.85, 4.176, 12.681], [7.151, 4.893, 6.183], [1.87, 5.605, 8.498], [2.647, 4.184, 8.509], [4.549, 8.046, 6.521], [10.038, 4.964, 7.494], [6.752, 2.484, 9.669], [5.909, 6.01, 11.064], [5.788, 7.147, 9.944], [0.224, 9.252, 5.719], [7.3, 7.811, 9.939], [6.677, 8.81, 7.634], [3.74, 0.439, 9.519], [1.114, 0.074, 6.171], [10.056, 5.0, 5.863], [2.691, 8.866, 8.424], [0.391, 0.531, 7.539], [8.561, 6.064, 11.913], [1.508, 5.145, 13.473], [0.072, 7.45, 7.838], [1.223, 1.496, 5.39], [10.139, 5.803, 9.946], [5.593, 9.649, 13.378], [8.544, 4.627, 5.359], [3.465, 9.379, 9.758], [0.797, 4.043, 5.383], [2.645, 3.469, 9.936], [3.434, 2.932, 5.674], [7.089, 10.365, 9.982], [5.918, 7.465, 7.152], [4.088, 4.281, 7.773], [10.306, 6.548, 5.381], [2.566, 8.589, 13.364], [8.363, 1.619, 7.724], [0.286, 5.98, 8.519], [0.326, 5.07, 14.678], [2.669, 10.062, 6.225], [7.024, 5.761, 12.238], [9.507, 0.617, 8.347], [7.537, 9.067, 8.979], [5.611, 6.534, 8.444], [2.092, 7.518, 6.211], [8.942, 9.605, 8.452], [4.738, 3.371, 6.577], [5.536, 1.25, 11.771], [10.089, 0.93, 9.85], [7.131, 2.637, 8.114], [1.788, 3.089, 7.636], [6.609, 6.738, 13.472], [5.706, 2.26, 7.347], [6.842, 6.506, 6.215], [3.17, 8.181, 15.998], [4.664, 8.324, 10.162], [6.793, 1.277, 10.749], [2.38, 7.647, 14.66], [3.266, 0.518, 12.775], [2.005, 3.655, 13.242], [2.294, 9.44, 10.915], [4.867, 1.449, 14.487], [2.651, 6.124, 14.158], [9.749, 3.829, 14.688], [10.03, 6.581, 11.38], [1.808, 2.898, 5.999], [3.081, 8.616, 6.859], [-0.262, 7.752, 17.426], [1.428, 8.865, 23.373], [8.403, 0.116, 19.698], [4.928, 8.863, 23.368], [6.514, 9.03, 18.445], [-0.286, 6.569, 19.135], [9.324, 3.62, 13.123], [3.178, 2.465, 22.935], [8.322, 7.405, 15.502], [4.799, 9.042, 17.21], [7.856, 1.653, 17.513], [5.428, 0.551, 17.228], [3.181, 3.935, 21.544], [6.68, 3.934, 21.553], [6.476, 1.646, 15.87], [1.436, 6.422, 23.317], [8.643, 5.095, 19.728], [-0.323, 3.938, 21.556], [6.677, 2.461, 22.939], [6.128, 2.795, 19.078], [3.273, 2.805, 18.725], [8.427, 6.421, 23.324], [6.528, 6.992, 19.305], [-0.359, 0.922, 19.122], [1.574, 7.762, 18.96], [8.022, 1.796, 11.715], [1.425, 5.207, 19.73], [1.431, 3.614, 23.364], [6.682, 1.208, 21.353], [6.615, 0.868, 19.042], [3.186, 6.463, 21.358], [-0.33, 1.212, 21.358], [7.617, 2.087, 14.253], [4.93, 5.052, 21.841], [-0.325, 9.183, 21.559], [6.681, 6.461, 21.362], [7.655, 10.233, 15.55], [3.176, 9.183, 21.552], [8.426, 3.612, 23.372], [1.564, 3.97, 17.9], [4.922, 4.05, 18.166], [3.179, 7.714, 22.945], [3.053, 6.547, 19.301], [-0.322, 7.716, 22.952], [8.428, 5.053, 21.848], [1.386, 0.213, 19.738], [4.929, 1.169, 23.305], [6.678, 7.713, 22.949], [3.177, 1.208, 21.353], [6.6, 5.64, 17.804], [6.68, 9.18, 21.554], [4.929, 6.419, 23.318], [1.325, 9.08, 16.908], [-0.324, 2.465, 22.943], [4.577, 7.682, 18.696], [4.929, 10.297, 21.836], [-0.32, 6.464, 21.367], [8.426, 8.864, 23.377], [1.426, 10.3, 21.841], [4.925, 3.611, 23.365], [7.176, 8.726, 14.188], [5.875, 8.053, 15.872], [5.868, 3.529, 16.403], [2.982, 10.058, 17.727], [1.426, 1.173, 23.309], [8.426, 10.301, 21.842], [3.185, 0.904, 19.207], [1.431, 5.054, 21.842], [2.278, 3.188, 16.328], [8.424, 1.17, 23.316], [8.433, 7.582, 19.222], [4.951, 5.355, 19.766], [8.604, 9.596, 13.151], [6.655, 5.851, 15.563], [9.7, 9.946, 11.493], [4.867, 0.08, 19.773], [-0.284, 10.331, 17.467], [8.441, 3.866, 17.948], [2.288, 1.971, 14.647], [0.87, 7.816, 15.225], [8.394, 8.921, 17.322], [-0.004, 2.727, 18.527], [1.321, -0.021, 15.425], [1.875, 1.51, 9.895], [9.739, 0.363, 14.661], [10.139, 8.136, 11.202], [10.062, 6.493, 15.89], [-0.087, 5.209, 17.548], [0.729, 0.143, 12.636], [3.224, 5.268, 17.759], [8.564, 4.46, 15.643]]}, "run_times": ["melt and quench of 2 cells with the learned potential PET-MAD, 64 runs (163 atoms): 2,871 to 4,697 s each on 4 vCPUs (AMD EPYC).", "r²SCAN relaxation in VASP, 126 runs (163 atoms): 988 to 4,144 s each on 16 vCPUs (AMD EPYC, Intel Xeon).", "HSE06 single point in VASP, 4 runs (163 atoms): 1,244 to 1,640 s each on 16 vCPUs (AMD EPYC, Intel Xeon)."]}